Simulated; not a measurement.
{"formula": "Y2TiPd3Ga4", "space_group": "P-4m2", "property": "plasma frequency and Fermi velocity", "method": {"name": "r²SCAN", "program": "The DFT code and BoltzTraP2 26.3.1", "known_error": "In our tests on 28 metals, its plasma frequencies missed the measured ones by 13% in the median and were mostly too high, most of all in the magnets Fe and FeSn, at 1.7 and 2.6 times the measured."}, "notes": ["BoltzTraP2 interpolated the bands from 115 irreducible k-points. The sums over the Fermi surface are at 300 K, without spin–orbit coupling. The plasma frequency is Drude's, unscreened. All electrons are taken to have one mean free path λ, which isn't calculated. Correlations that make electrons heavier are left out."], "structure": {"cell": {"a": 4.071, "c": 11.209}, "sites": [["Y", "2g", 0, 0.5, 0.2494], ["Ti", "1a", 0, 0, 0], ["Pd", "1b", 0.5, 0.5, 0], ["Pd", "2g", 0, 0.5, 0.6336], ["Ga", "1c", 0.5, 0.5, 0.5], ["Ga", "1d", 0, 0, 0.5], ["Ga", "2g", 0, 0.5, 0.8541]], "relaxed_in": "r²SCAN", "starting_structure": "a calculated one from the Alexandria database"}, "values": {"plasma_frequency_eV": 3.98, "rms_fermi_velocity_1e5_m_per_s": 4.26, "resistivity_times_mean_free_path_1e-16_ohm_m2": 14.3, "lowest_plasma_frequency_eV": 2.87, "highest_plasma_frequency_eV": 4.43, "resistivity_times_mean_free_path_along_best_axis_1e-16_ohm_m2": 12.1, "resistivity_times_mean_free_path_along_worst_axis_1e-16_ohm_m2": 22.5}, "ground_state": {"method": "r²SCAN", "program": "dft", "energy_above_hull_meV_per_atom": 87, "magnetic_order": "none"}, "notes_on_the_results": {"notes": ["The plasma frequency is 4.43 eV in the ab plane and 2.87 along c, with a root mean square of 3.98. On their own k-mesh, these sums have 0.62 states per eV and atom at the Fermi level.", "The resistivity times λ is 12.1 × 10⁻¹⁶ Ω m² in the ab plane and 22.5 along c, with a harmonic mean of 14.3."]}, "run_times": {"this_property": ["r²SCAN single point with band energies (10 atoms, 256 k-points, bands at 50 k-points): 55 s on 4 vCPUs (Intel Xeon).", "r²SCAN single point with band energies, 2 runs (10 atoms, 256 k-points): 7 s (bands at 115 k-points) and 30 s (bands at 320 k-points) on 16 vCPUs.", "BoltzTraP2, band interpolation and Boltzmann transport, 2 runs (10 atoms, 9 bands): 4 s (50 irreducible k-points) and 5 s (115 irreducible k-points) on 4 vCPUs.", "Together these used 14 vCPU-minutes."]}}